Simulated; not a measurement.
{"conductor": "Ir (fcc)", "boundary": "Σ5 (001) twist boundary", "disorientation_deg": 36.9, "guest": "F", "series": ["The resistance that guests add to the Σ5 (001) twist boundary of Ir (fcc)", "The resistance that F adds to conductors' grain boundaries"], "method": "Landauer transmission at zero bias between two semi-infinite perfect crystals, from plane-wave PAW DFT in our DFT code, in r²SCAN, PBEsol, LAK (the meta-GGA of Lebeda, Aschebrock and Kümmel) and PBEsol+SOC (with spin–orbit coupling), all on one structure. The junction's potential comes from a slab of 140 atoms, with about 15 Å or more of each crystal, k-points that span 38 Å or more, a Gaussian smearing of 0.1 eV and no search for lower electronic states. Each crystal's potential comes from a bulk run of its own. The plane waves fade out smoothly around 570 eV in r²SCAN, 510 eV in PBEsol, 570 eV in LAK and 510 eV in PBEsol+SOC. The conductance per area, G, is averaged over the electrons' energies at 300 K, with the atoms at rest, and is summed over 712 inequivalent k-points in r²SCAN, which the program refined. With G₁ and G₂ the perfect crystals' ballistic conductances, the specific resistance is 1/G − (1/G₁ + 1/G₂)/2, a formula that takes the arriving electrons' directions to be randomised. 1 fΩ m² is 10⁻¹⁵ Ω m². Those sizes and methods are of the cell with 2.71 guests per nm². The clean boundary has the same cutoffs, in its own repeat.", "structure_found_by": "The clean boundary is flat, ordered and at 0 K. 1,067 trials on interatomic potentials, ranked by the learned potential PET-MAD, proposed its forms. r²SCAN relaxed the best in a periodic bicrystal, whose boundaries are about 14 Å apart, and this is the lowest that ended soundly, or the simplest that ties with it. It was then set between two perfect crystals at r²SCAN's lattice, which were held at the offset of that bicrystal's grains, and r²SCAN relaxed the 23 Å between them again, in a slab with about 7 Å or more of each. At 1.35 guests per nm², a learned potential proposed the guest's sites, r²SCAN relaxed 11 of them, and the lowest sound one was taken. Each denser cell starts from that site in a smaller repeat, with no new search, so it needn't be the lowest form at its coverage, and whether it would form wasn't calculated. Every cell was relaxed as a bicrystal with guests at one of its two boundaries, whose grains could part and slide, and then between perfect crystals as the clean one was. The guests are an ordered array, and not a random one. The dilute guest had no moment over 0.1 μB, so no cell has spin.", "tests": "On 15 ordered grain boundaries in 11 conductors, 25 Å of each crystal in the slab changed the resistance by at most 0.5%. Relaxing a region about 10 Å thicker around each of those boundaries changed its resistance by at most 2%. As a second code, SIESTA with TBtrans repeated 200 of our smaller ordered boundaries in PBEsol, on the same structures and by the same formula. Of those, 95 had a guest, and 183 were drawn at random. It gave no result on 2 more. Our DFT code's whole resistance differed from SIESTA's by a median 1.3%, and by at most 20%. In seven null tests, in which the guest was the host's own atom in a shaken supercell, the resistance came within 1.5% of the clean boundary's, and our margin for a real change is twice that. Without the refined run, what the guests add in the main method moved by a median 0.2% of the clean boundary's resistance, and by at most 3%, in 51 cells of 19 cases. A null test at copper's coherent twin was then 3.6% off, so without that run the margin is 7% at a boundary that reflects under a tenth.", "lab_check": "We found no usable measurement of what a known amount of an impurity adds to a boundary's resistance. On elemental metals' clean boundaries this method missed its lab check, as in earlier studies, since real polycrystals resisted up to several times as much.", "the_dilute_site": {"about": "In r²SCAN, PBEsol and RPBE, on r²SCAN's structures, scaled to each method's lattice, at a fixed length and at 0 K. A negative energy favours the boundary over the guest's lowest site in the bulk. In 20 tests, twice the area moved such an energy by about 0.04 eV on average (3 to 6% of the mean size), and by 0.2 eV at most. The lab check above isn't of these energies.", "sort": "in place of Ir", "distance_from_the_boundary's_plane_A": 0.42, "segregation_energy_eV": {"r²SCAN": -1.64, "PBEsol": -1.52, "RPBE": -1.49}}, "by_coverage": [{"guests_per_nm2": 1.35, "guests'_spacing_along_their_rows_and_between_those_A": [8.6, 8.6], "doubts": ["Some of these results are doubtful; see the notes after them."], "results": {"r²SCAN": {"specific_resistance_fOhm_m2": 0.654, "conductance_per_fOhm_m2": 0.8716, "perfect_crystal's_ballistic_conductance_per_fOhm_m2": 2.03, "percent_of_channels_reflected": 57.0, "percent_that_must_reflect_for_want_of_a_channel_at_the_same_wavevector_of_this_cell": 3.0, "program's_estimate_of_the_k_sum's_error_in_the_conductance_percent": 0.7}, "PBEsol": {"specific_resistance_fOhm_m2": 0.647, "conductance_per_fOhm_m2": 0.8798, "perfect_crystal's_ballistic_conductance_per_fOhm_m2": 2.04, "percent_of_channels_reflected": 56.9, "percent_that_must_reflect_for_want_of_a_channel_at_the_same_wavevector_of_this_cell": 3.0, "program's_estimate_of_the_k_sum's_error_in_the_conductance_percent": 0.7}, "LAK": {"specific_resistance_fOhm_m2": 0.678, "conductance_per_fOhm_m2": 0.8472, "perfect_crystal's_ballistic_conductance_per_fOhm_m2": 1.99, "percent_of_channels_reflected": 57.5, "percent_that_must_reflect_for_want_of_a_channel_at_the_same_wavevector_of_this_cell": 3.0, "program's_estimate_of_the_k_sum's_error_in_the_conductance_percent": 0.7}, "PBEsol+SOC": {"specific_resistance_fOhm_m2": 0.66, "conductance_per_fOhm_m2": 0.8476, "perfect_crystal's_ballistic_conductance_per_fOhm_m2": 1.92, "percent_of_channels_reflected": 55.9, "percent_that_must_reflect_for_want_of_a_channel_at_the_same_wavevector_of_this_cell": 4.0, "program's_estimate_of_the_k_sum's_error_in_the_conductance_percent": 0.5}}, "clean_boundary's_specific_resistance_fOhm_m2": {"r²SCAN": 0.604, "PBEsol": 0.601, "LAK": 0.623, "PBEsol+SOC": 0.612}, "added_resistance_fOhm_m2": {"r²SCAN": 0.05, "PBEsol": 0.046, "LAK": 0.055, "PBEsol+SOC": 0.048}, "added_as_percent_of_the_clean": {"r²SCAN": 8, "PBEsol": 8, "LAK": 9, "PBEsol+SOC": 8}, "agreement": "All 4 methods with a value have it raise the resistance, by 8% to 9%.", "in_r²SCAN": {"guest's_neighbours_within_1.25_times_its_shortest_bonds_A": {"Ir": [2.03, 2.18, 2.59]}, "widening_over_the_clean_boundary_A": -0.03, "grains'_slide_from_the_start_A": 0.04, "largest_change_in_a_distance_under_3.5_A_from_the_start_A": 0.02, "guest's_Bader_charge_e": -0.66}, "notes_on_the_results": {"doubts": ["In r²SCAN and PBEsol and LAK and PBEsol+SOC this cell or the clean one lacks the second, refined self-consistent run, so their difference is less sure."]}}, {"guests_per_nm2": 2.71, "guests'_spacing_along_their_rows_and_between_those_A": [6.1, 6.1], "doubts": ["Some of these results are doubtful; see the notes after them."], "results": {"r²SCAN": {"specific_resistance_fOhm_m2": 0.756, "conductance_per_fOhm_m2": 0.8001, "perfect_crystal's_ballistic_conductance_per_fOhm_m2": 2.03, "percent_of_channels_reflected": 60.5, "percent_that_must_reflect_for_want_of_a_channel_at_the_same_wavevector_of_this_cell": 6.0, "program's_estimate_of_the_k_sum's_error_in_the_conductance_percent": 0.5}, "PBEsol": {"specific_resistance_fOhm_m2": 0.739, "conductance_per_fOhm_m2": 0.8136, "perfect_crystal's_ballistic_conductance_per_fOhm_m2": 2.04, "percent_of_channels_reflected": 60.1, "percent_that_must_reflect_for_want_of_a_channel_at_the_same_wavevector_of_this_cell": 6.0, "program's_estimate_of_the_k_sum's_error_in_the_conductance_percent": 0.5}, "LAK": {"specific_resistance_fOhm_m2": 0.794, "conductance_per_fOhm_m2": 0.7718, "perfect_crystal's_ballistic_conductance_per_fOhm_m2": 1.99, "percent_of_channels_reflected": 61.3, "percent_that_must_reflect_for_want_of_a_channel_at_the_same_wavevector_of_this_cell": 7.0, "program's_estimate_of_the_k_sum's_error_in_the_conductance_percent": 0.5}, "PBEsol+SOC": {"specific_resistance_fOhm_m2": 0.747, "conductance_per_fOhm_m2": 0.789, "perfect_crystal's_ballistic_conductance_per_fOhm_m2": 1.92, "percent_of_channels_reflected": 59.0, "percent_that_must_reflect_for_want_of_a_channel_at_the_same_wavevector_of_this_cell": 6.0, "program's_estimate_of_the_k_sum's_error_in_the_conductance_percent": 0.5}}, "clean_boundary's_specific_resistance_fOhm_m2": {"r²SCAN": 0.604, "PBEsol": 0.601, "LAK": 0.623, "PBEsol+SOC": 0.612}, "added_resistance_fOhm_m2": {"r²SCAN": 0.152, "PBEsol": 0.138, "LAK": 0.17, "PBEsol+SOC": 0.135}, "added_as_percent_of_the_clean": {"r²SCAN": 25, "PBEsol": 23, "LAK": 27, "PBEsol+SOC": 22}, "agreement": "All 4 methods with a value have it raise the resistance, by 22% to 27%.", "in_r²SCAN": {"guest's_neighbours_within_1.25_times_its_shortest_bonds_A": {"Ir": [2.04, 2.16]}, "widening_over_the_clean_boundary_A": -0.06, "grains'_slide_from_the_start_A": 0.36, "largest_change_in_a_distance_under_3.5_A_from_the_start_A": 0.39, "guest's_Bader_charge_e": -0.66}, "notes_on_the_results": {"doubts": ["From its start at the searched site the grains slid by 0.4 Å, and neighbours' distances changed by up to 0.4 Å. So the boundary has changed its form, and the added resistance includes that.", "In r²SCAN and PBEsol and LAK and PBEsol+SOC this cell or the clean one lacks the second, refined self-consistent run, so their difference is less sure."]}}], "the_boundary": {"about": "In r²SCAN, for the clean boundary in the periodic bicrystal. A bond joins atoms within 3.28 Å. An atom is disturbed if its neighbours lie, as a root mean square, over a tenth of the shortest bond from their places in either grain.", "lattice_constants_A": [3.845, 3.845, 3.845], "energy_J_m2": 1.34, "excess_volume_A3_per_A2": 0.26, "repeat's_area_A2": 37.0, "the_boundary's_plane_is": "no mirror or glide plane", "disturbed_atoms_per_nm2": 27.1, "net_bonds_missing_per_nm2": 21.6, "shortest_distances_A": {"bicrystal": {"Ir–Ir": 2.5}, "bulk": {"Ir–Ir": 2.72}}}, "structure_at_2.71_guests_per_nm2": {"guest's_place_among_the_atoms_between_counted_from_0": 30, "repeat_in_the_plane_A": [[6.0794, 0.0, 0.0], [0.0, 6.0794, 0.0]], "lower_crystal": {"fills_the_heights_below_A": 2.052, "vectors_A": [[-1.2159, 2.4318, 0.0], [-2.4318, -1.2159, 0.0], [1.8238, -0.6079, 1.9225]], "atoms_A": [["Ir", 5.471, 4.258, 6.859]]}, "atoms_between_A": [["Ir", 1.822, 5.474, 3.014], ["Ir", 5.471, 4.256, 3.011], ["Ir", 3.041, 3.043, 3.013], ["Ir", 0.609, 1.825, 3.013], ["Ir", 4.256, 0.609, 3.014], ["Ir", 3.647, 4.865, 4.93], ["Ir", 1.218, 3.649, 4.93], ["Ir", 4.867, 2.432, 4.93], ["Ir", 2.431, 1.218, 4.93], ["Ir", 0.003, 0.001, 4.933], ["Ir", 4.258, 0.606, 6.844], ["Ir", 0.61, 1.832, 6.859], ["Ir", 1.826, 5.466, 6.857], ["Ir", 5.468, 4.257, 6.862], ["Ir", 3.049, 3.036, 6.859], ["Ir", 0.007, 0.006, 8.782], ["Ir", 2.427, 1.2, 8.777], ["Ir", 4.873, 2.427, 8.778], ["Ir", 3.648, 4.874, 8.779], ["Ir", 1.215, 3.647, 8.783], ["Ir", 3.032, 3.013, 10.689], ["Ir", 5.479, 4.273, 10.704], ["Ir", 4.243, 0.62, 10.71], ["Ir", 1.817, 5.482, 10.722], ["Ir", 0.632, 1.812, 10.735], ["Ir", 4.907, 2.453, 12.506], ["Ir", 3.618, 4.823, 12.525], ["Ir", 1.234, 3.662, 12.577], ["Ir", 5.953, 6.006, 12.663], ["Ir", 2.622, 1.301, 12.726], ["F", 1.237, 0.756, 14.117], ["Ir", 2.811, 3.327, 14.7], ["Ir", 4.083, 5.826, 14.784], ["Ir", 0.369, 4.466, 14.839], ["Ir", 5.224, 2.116, 14.94], ["Ir", 3.377, 1.507, 16.65], ["Ir", 2.196, 5.148, 16.657], ["Ir", 4.61, 3.965, 16.663], ["Ir", 1.005, 2.688, 16.671], ["Ir", 5.866, 0.282, 16.697], ["Ir", 4.009, 5.748, 18.586], ["Ir", 5.242, 2.115, 18.592], ["Ir", 1.602, 0.888, 18.589], ["Ir", 2.809, 3.318, 18.599], ["Ir", 0.376, 4.543, 18.602], ["Ir", 2.21, 5.149, 20.507], ["Ir", 3.416, 1.511, 20.508], ["Ir", 0.974, 2.705, 20.51], ["Ir", 5.849, 0.273, 20.513], ["Ir", 4.637, 3.933, 20.527], ["Ir", 0.378, 4.536, 22.441], ["Ir", 5.238, 2.105, 22.44], ["Ir", 4.025, 5.755, 22.441], ["Ir", 2.808, 3.325, 22.441], ["Ir", 1.595, 0.889, 22.44], ["Ir", 2.201, 5.145, 24.356], ["Ir", 0.987, 2.713, 24.357], ["Ir", 5.85, 0.283, 24.357], ["Ir", 4.633, 3.928, 24.368], ["Ir", 3.416, 1.495, 24.356]], "upper_crystal": {"fills_the_heights_above_A": 25.319, "vectors_A": [[-2.4318, 1.2159, 0.0], [-1.2159, -2.4318, 0.0], [1.8238, 0.6079, 1.9225]], "atoms_A": [["Ir", 4.634, 3.927, 20.512]]}}, "run_times": ["r²SCAN relaxation between two leads, in our DFT code (100 atoms): 26 s on one H200.", "r²SCAN relaxation of a bicrystal and its third vector, in our DFT code, 2 runs (140 atoms): 187 to 241 s each on 32 vCPUs (AMD EPYC, Intel Xeon).", "r²SCAN relaxation between two leads, in our DFT code (200 atoms): 2,411 s on 32 vCPUs (AMD EPYC 9755).", "r²SCAN transmission in our DFT code, 3 runs (140 to 280 atoms): 175 to 515 s each on one H100.", "PBEsol transmission in our DFT code, 3 runs (140 to 280 atoms): 160 to 427 s each on one H100.", "LAK transmission in our DFT code, 3 runs (140 to 280 atoms): 201 to 634 s each on one H100.", "transmission in our DFT code, with no result as it ran out of memory: 390 s on one H100.", "PBEsol+SOC transmission in our DFT code, in which at least one calculation stopped for want of memory: 3 s on 32 vCPUs (AMD EPYC).", "PBEsol+SOC transmission in our DFT code, 3 runs (140 to 280 atoms): 749 to 10,287 s each on one H100.", "r²SCAN relaxation of a bicrystal and its third vector, in our DFT code, 2 runs (70 atoms): 140 to 603 s each on 16 vCPUs (Intel Xeon, Intel Xeon 6975P-C).", "r²SCAN relaxation between two leads, in our DFT code (100 atoms): 28 s on one H100."]}